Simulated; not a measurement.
{"formula": "C15H18N4O3", "space_group": "P2_1", "property": "refractive index and optical absorption", "method": {"name": "r²SCAN+rVV10 by independent particles, moved to HSE06's gap, without excitons, local fields, phonons or spin–orbit coupling", "program": "dft", "known_error": "In our tests on three crystals of molecules or rare-gas atoms the refractive index was 6 to 9% too high, partly because their relaxed cells are denser than the measured ones."}, "notes": ["Local fields, which are strong in a molecule or a molecular ion, would lower the index most along its bonds, and can halve the birefringence, though they hardly changed a carbonate's.", "The onsets rest on HSE06's gap, which is too narrow in such crystals, and leave out excitons, which lower a real edge and so take back much of that error, or reverse it. In our two tests, that gap lay 0.3 and 0.4 eV above the measured edge of absorption.", "The remaining notes are on the crystal's structure and ground state.", "In a crystal of molecules, the gap in r²SCAN+rVV10 was typically 35 to 45% narrower than by G₀W₀ in our tests."], "values": {"refractive_index_at_long_wavelengths": 1.72, "electronic_permittivity": 2.95, "refractive_index_at_589_nm": 1.75, "refractive_index_at_589_nm_by_polarisation": {"at 22° from a": 1.68, "along b": 1.69, "at 27° from c": 1.88}, "birefringence_at_long_wavelengths": 0.175, "birefringence_at_589_nm": 0.193, "abbe_number": 30, "onset_of_direct_absorption_at_1_per_μm_eV": 4.39, "onset_above_band_gap_eV": 0.03, "onset_of_direct_absorption_at_10_per_μm_eV": 5.11, "direct_absorption_at_589_nm_per_μm": 0, "efficiency_of_an_ideal_solar_cell_0.5_μm_thick_by_direct_absorption_percent": 0.0}, "structure": {"cell": {"a": 7.496, "b": 9.212, "c": 10.155, "beta": 95.72}, "sites": [["C", "2a", 0.0058, 0, 0.0659], ["C", "2a", 0.049, 0.0584, 0.1914], ["C", "2a", 0.0607, 0.6642, 0.7595], ["C", "2a", 0.1426, 0.5504, 0.0137], ["C", "2a", 0.1815, 0.4999, 0.1542], ["C", "2a", 0.2115, 0.7121, 0.8396], ["C", "2a", 0.2396, 0.6296, 0.2405], ["C", "2a", 0.2522, 0.6583, 0.9685], ["C", "2a", 0.272, 0.083, 0.3747], ["C", "2a", 0.2511, 0.1897, 0.8872], ["C", "2a", 0.3024, 0.8642, 0.6671], ["C", "2a", 0.3005, 0.2915, 0.778], ["C", "2a", 0.4129, 0.7166, 0.0528], ["C", "2a", 0.4118, 0.1509, 0.9862], ["C", "2a", 0.4664, 0.238, 0.7164], ["H", "2a", 0.0287, 0.7092, 0.6618], ["H", "2a", 0.0634, 0.4488, 0.1887], ["H", "2a", 0.0935, 0.9189, 0.0293], ["H", "2a", 0.133, 0.7111, 0.2366], ["H", "2a", 0.1435, 0.2392, 0.9361], ["H", "2a", 0.1812, 0.0791, 0.4524], ["H", "2a", 0.1751, 0.9218, 0.6465], ["H", "2a", 0.1962, 0.0915, 0.8386], ["H", "2a", 0.2724, 0.5992, 0.3433], ["H", "2a", 0.2888, 0.4182, 0.1628], ["H", "2a", 0.2992, 0.1964, 0.3518], ["H", "2a", 0.3099, 0.7743, 0.5975], ["H", "2a", 0.327, 0.4014, 0.8179], ["H", "2a", 0.3965, 0.0283, 0.409], ["H", "2a", 0.4126, 0.9389, 0.6566], ["H", "2a", 0.3926, 0.1868, 0.0861], ["H", "2a", 0.4176, 0.8342, 0.037], ["H", "2a", 0.4289, 0.0333, 0.9897], ["O", "2a", 0.2006, 0.0065, 0.259], ["O", "2a", 0.326, 0.8146, 0.8009], ["O", "2a", 0.4725, 0.2357, 0.5959], ["N", "2a", 0.1286, 0.4423, 0.4893], ["N", "2a", 0.1451, 0.2948, 0.6786], ["N", "2a", 0.1496, 0.3737, 0.5825], ["N", "2a", 0.401, 0.6911, 0.1945]], "relaxed_in": "r²SCAN+rVV10", "starting_structure": "a measured one from the Crystallography Open Database"}, "ground_state": {"method": "r²SCAN+rVV10", "program": "dft", "energy_above_hull_meV_per_atom": 256, "magnetic_order": "none"}, "notes_on_the_results": {"notes": ["Every transition is moved up by 0.97 eV, which makes the least direct gap 4.36 eV, as in HSE06. That is also its band gap.", "The transition across r²SCAN+rVV10's least direct gap, at Γ, is weak: its Kane energy 2|p|²/m is 0.07 eV, as a mean over polarisations. The first transition at that point whose mean Kane energy is 1 eV or more lies 1.02 eV higher.", "Some polarisation reaches 1 per μm at 4.36 eV, and at 4.44 eV all of them do, a spread of 0.08 eV. The first polarisation lies nearly perpendicular to the ab plane and the last at 19° from a, 80° apart.", "Up to 11 eV, the mean ε₂, smoothed by 0.1 eV, has peaks of 3.0 at 5.3 eV, 2.9 at 6.2 eV, 4.7 at 6.8 eV and 0.95 at 8.3 eV."]}, "run_times": {"this_property": ["HSE06 single point with band energies (80 atoms, 12 k-points, bands at 6 k-points): 32 s on 32 vCPUs (Intel Xeon).", "r²SCAN+rVV10 single point with independent-particle optics (80 atoms, 24 k-points, 12-point k-mesh for the optics, 295 bands, k·p interpolation between the k-points): 63 s on 16 vCPUs (Intel Xeon).", "r²SCAN+rVV10 single point with independent-particle optics (80 atoms, 24 k-points, 1 k-point for the optics, 108 empty bands): 56 s on 16 vCPUs (Intel Xeon).", "Together these used 49 vCPU-minutes."]}}